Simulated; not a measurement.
{"formula": "VP2O7", "space_group": "P-1", "property": "Bader charges", "method": {"name": "r²SCAN+U (U = 1 eV on V), with Bader's analysis of the density", "program": "our DFT code", "known_error": "In our tests on over 100 crystals, our DFT code's and VASP's mean charges of an element differed by 0.01 e in the median, and by about 0.3 e at most, in perchlorates, where our DFT code's match a calculation with all the electrons."}, "notes": ["Sites are numbered by element in the order of the structure's list, and are given only where an element's atoms differ by 0.05 e or more.", "A Bader charge is not an oxidation state: in a salt it's usually smaller, and in an alloy it also counts how the atoms share the space.", "Our own script averages the atoms' charges, and gives any maximum of the density on a bond between two like atoms of a non-metal or metalloid to those atoms.", "The remaining notes are on the crystal's structure and ground state.", "r²SCAN+U can choose the wrong magnetic order, or give one to a crystal that really has none.", "A U can give moments to a compound with one d electron that really has none, as it does the metal SrVO₃, and VO₂, whose ions really pair."], "structure": {"cell": {"a": 6.095, "b": 6.15, "c": 7.891, "alpha": 103.02, "beta": 95.69, "gamma": 104.07}, "sites": [["V", "2i", 0.1956, 0.3652, 0.2231], ["P", "2i", 0.0371, 0.8161, 0.1907], ["P", "2i", 0.2525, 0.5134, 0.6662], ["O", "2i", 0.1277, 0.2564, 0.6718], ["O", "2i", 0.1227, 0.6736, 0.7611], ["O", "2i", 0.1228, 0.2159, 0.979], ["O", "2i", 0.1637, 0.0675, 0.2742], ["O", "2i", 0.1959, 0.6605, 0.1721], ["O", "2i", 0.2588, 0.5186, 0.4781], ["O", "2i", 0.4936, 0.5764, 0.773]], "relaxed_in": "r²SCAN+U (U = 1 eV on V)", "starting_structure": "a calculated one from the Open Quantum Materials Database"}, "values": {"mean_charges_e": {"V": 2.36, "P": 3.9, "O": -1.45}, "charges_of_unlike_sites_e": {"O1": -1.58, "O2": -1.42, "O3": -1.43, "O4": -1.43, "O5": -1.45, "O6": -1.48, "O7": -1.37}, "mean_basin_volumes_Å3": {"V": 6.7, "P": 2.8, "O": 15.6}}, "ground_state": {"method": "r²SCAN+U", "program": "our DFT code", "energy_above_hull_meV_per_atom": 0, "magnetic_order": "ferromagnetic"}, "notes_on_the_results": {"notes": ["The basins leave out 12% of the cell, where the density is under 0.001 electrons per bohr³."]}, "run_times": {"this_property": ["Our DFT code, r²SCAN+U single point with Bader charges (20 atoms, 192 k-points, spin-polarised): 92 s on 16 vCPUs (Intel Xeon)."]}}